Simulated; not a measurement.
{"formula": "InSn4Te5", "space_group": "R-3m", "property": "relaxed structure and formation energy", "method": {"name": "r²SCAN+rVV10", "program": "our DFT code"}, "notes": ["A learned potential took the relaxation's first steps, and DFT finished it. No distortion of lower symmetry was looked for, except any that an order of spins or orbitals brings, so the crystal may be unstable against one.", "The values with spin–orbit coupling rest on a further run, with no atom moved. All the others leave it out. In our tests on six compounds, our DFT code and VASP differed by 0.01 eV per atom on average in the coupling's effect on the formation energy.", "The hull is built from a list of measured and predicted phases of these elements, in the same method. Most of those were relaxed by a learned potential and then loosely by DFT, which in a few left the potential's cell as it was.", "The states at the Fermi level are averaged over about 0.1 eV.", "A label such as Sn1 counts that element's sites, in the structure's order.", "The formation energy is relative to fcc In, grey Sn and trigonal Te.", "Our list of phases has no other structure of this formula, so none was compared."], "structure": {"cell": {"a": 4.444, "c": 54.664}, "sites": [["In", "3a", 0, 0, 0], ["Sn", "6c", 0, 0, 0.2003], ["Sn", "6c", 0, 0, 0.3991], ["Te", "3b", 0, 0, 0.5], ["Te", "6c", 0, 0, 0.0999], ["Te", "6c", 0, 0, 0.3002]], "relaxed_in": "r²SCAN+rVV10", "before_relaxation": {"source": "a calculated one from the Alexandria database", "space_group": "R-3m", "cell": {"a": 4.493, "c": 55.544}, "sites": [["In", "3a", 0, 0, 0], ["Sn", "6c", 0, 0, 0.2003], ["Sn", "6c", 0, 0, 0.3992], ["Te", "3b", 0, 0, 0.5], ["Te", "6c", 0, 0, 0.1002], ["Te", "6c", 0, 0, 0.2996]]}}, "values": {"formation_energy_eV_per_atom": -0.297, "energy_above_hull_meV_per_atom": 17, "cohesive_energy_eV_per_atom": 3.2, "band_gap_eV": 0.0, "states_at_fermi_level_per_eV_per_atom": 0.31, "unenhanced_sommerfeld_coefficient_mJ_per_K2_per_mol_of_atoms": 0.72, "density_g_per_cm3": 6.54, "volume_Å3_per_atom": 31.16, "magnetic_order": "none", "formation_energy_with_spin_orbit_eV_per_atom": -0.286, "band_gap_with_spin_orbit_eV": 0.0, "states_at_fermi_level_with_spin_orbit_per_eV_per_atom": 0.3, "dimensions_of_bonding": 3, "is_polar": false, "nearest_neighbours_Å": {"Sn–Te": 3.12, "In–Te": 3.14}, "neighbours": {"In": "6 Te at 3.14 Å [InTe₆ octahedron]", "Sn1": "6 Te (3 at 3.14 and 3 at 3.16 Å) [SnTe₆ octahedron]", "Sn2": "6 Te (3 at 3.12 and 3 at 3.17 Å) [SnTe₆ octahedron]", "Te1": "6 Sn at 3.16 Å", "Te2": "6 Sn (3 at 3.14 and 3 at 3.17 Å)", "Te3": "3 Sn at 3.12 Å and 3 In at 3.14 Å"}, "lowest_mixture_of_other_formulas": [{"formula": "SnTe", "space_group": "Fm-3m", "share_of_atoms": 0.8, "formation_energy_eV_per_atom": -0.283, "structure_is_from": "the Materials Project"}, {"formula": "InTe", "space_group": "R3m", "share_of_atoms": 0.2, "formation_energy_eV_per_atom": -0.439, "structure_is_by_analogy": true}], "energy_above_that_mixture_meV_per_atom": 17}, "notes_on_the_results": {"notes": ["Through its 6 Te, In shares edges with 6 In and 6 Sn, and corners with 6 Sn. Through its 6 Te, Sn1 shares edges with 12 Sn, and corners with 6 Sn (Sn–Te–Sn 179 to 180°). Through its 6 Te, Sn2 shares edges with 3 In and 9 Sn, and corners with 3 In and 3 Sn (Sn–Te–Sn 179°).", "The relaxed crystal is itself among the listed phases, one from Alexandria.", "No moments survive from a start with parallel spins."], "on_the_method": {"known_error": "On compounds with a large volume per atom in our tests, it missed measured formation enthalpies by 0.06 eV per atom and volumes by 1.7% on average. Its competing phases and elements may have used any of our builds. Put on one zero, their energies agreed within 0.13 meV per atom in nine of ten, but about one magnetic run in fifty ended in another state."}}, "run_times": {"relaxation_and_ground_state": ["The learned potential PET-MAD, first guess at the structure, which DFT may not use (10 atoms): 12 s on 4 vCPUs (AMD EPYC).", "Our DFT code, r²SCAN+rVV10 single point, 3 runs (10 atoms): from 11 s (128 k-points, light settings) to 14 s (128 k-points, spin-polarised, light settings) on 4 vCPUs (AMD EPYC), summing to 37 s.", "Our DFT code, r²SCAN+rVV10 single point (10 atoms, 361 k-points): 8 s on 16 vCPUs (AMD EPYC).", "Our DFT code, r²SCAN+rVV10 relaxation (10 atoms, 169 k-points, 5 steps): 10 s on 16 vCPUs (AMD EPYC).", "Our DFT code, r²SCAN+rVV10 single point with band energies (10 atoms, 169 k-points, bands at 88 k-points): 11 s on 16 vCPUs (AMD EPYC).", "Our DFT code, r²SCAN+rVV10 single point with density of states (10 atoms, 100 k-points, 800-point k-mesh for the density of states): 11 s on 16 vCPUs (AMD EPYC).", "Our DFT code, r²SCAN+rVV10+SOC single point with density of states (10 atoms, 100 k-points, 800-point k-mesh for the density of states): 21 s on 16 vCPUs (AMD EPYC).", "Together these used 20 vCPU-minutes."]}}